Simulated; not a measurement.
{"formula": "YAgCdCl6", "space_group": "P-31c", "property": "band gap", "method": {"name": "HSE06, without phonons or spin–orbit coupling, but for the values that name the coupling", "program": "dft"}, "notes": ["HSE06's band edges were sought on its k-mesh, at points where the ground state's bands lie at or near their edges, and where its own levels pointed to a narrower gap. So a place that symmetry doesn't fix is usually taken from those bands, and is only rough.", "Coordinates of k are in the reciprocal axes of the conventional cell."], "values": {"band_gap_eV": 4.29, "gap_type": "indirect, but nearly direct", "valence_top_at": "near k = (0.52, −0.25, 0.48)", "conduction_bottom_at": "Γ", "least_direct_gap_eV": 4.3, "least_direct_gap_at": "Γ", "band_gap_with_spin_orbit_eV": 4.26}, "structure": {"cell": {"a": 6.66, "c": 11.917}, "sites": [["Ag", "2b", 0, 0, 0], ["Y", "2c", "1/3", "2/3", 0.25], ["Cd", "2d", "2/3", "1/3", 0.25], ["Cl", "12i", -0.0013, 0.345, 0.1256]], "relaxed_in": "r²SCAN+rVV10", "starting_structure": "a calculated one from the Alexandria database"}, "ground_state": {"method": "r²SCAN+rVV10", "program": "dft", "energy_above_hull_meV_per_atom": 22, "band_gap_eV": 3.29, "magnetic_order": "none"}, "notes_on_the_results": {"notes": ["The gap with spin–orbit coupling is HSE06's, less the 0.03 eV that the coupling takes from the gap in r²SCAN on this structure."], "on_the_method": {"known_error": "In our tests on ten ionic halides to which it gave 4 to 6 eV, HSE06 was 1.1 to 2.6 eV narrower than the measured band gap."}}, "run_times": {"this_property": ["HSE06 single point with band energies (18 atoms, 18 k-points, bands at 4 k-points): 43 s on 16 vCPUs (Intel Xeon).", "r²SCAN single point, 2 runs (18 atoms): 18 s (32 k-points) and 31 s (144 k-points) on 4 vCPUs (Intel Xeon).", "r²SCAN single point with band energies, 3 runs (18 atoms, 32 k-points): from 9 s (bands at 30 k-points) to 14 s (bands at 27 k-points) on 16 vCPUs (Intel Xeon), summing to 36 s.", "r²SCAN single point with band energies (18 atoms, 32 k-points, bands at 19 k-points): 20 s on 4 vCPUs (Intel Xeon).", "r²SCAN+SOC single point with band energies (18 atoms, 32 k-points, with a search for the band edges over many further k-points): 22 s on 16 vCPUs (Intel Xeon).", "Together these used 32 vCPU-minutes.", "Of these, the runs added for a study of the band edges with spin–orbit coupling (methods run: r²SCAN, r²SCAN+SOC) used 20 vCPU-minutes.", "A calculation may also rest on runs that weren't added for it."]}}